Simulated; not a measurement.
{"formula": "LuSBr", "space_group": "Pmmn", "property": "Seebeck coefficient against doping and temperature", "of": {"carriers": "electrons"}, "method": {"name": "Boltzmann equation at a constant relaxation time, on HSE06's bands with spin–orbit coupling, as our own script fitted them to its levels and r²SCAN's", "program": "The DFT code and BoltzTraP2 26.3.1", "known_error": "In our only tests with gaps over 1 eV in r²SCAN, on three oxides and TiCoSb, whose gaps reach 2.2 eV, it fell short of all 14 measured coefficients, typically by a third."}, "notes": ["BoltzTraP2 interpolated the bands from 259 k-points that symmetry leaves distinct, and misses further points near the edges by about 2 meV.", "Each mass is that of one parabolic band with as many electrons and the same conductivity or Seebeck coefficient.", "The values without an axis are for grains of all orientations side by side.", "While one sign of carrier conducts, the coefficient depends on how the relaxation time changes with energy, and not on its length. The second set of values has scattering in proportion to the density of states, which in doped crystals missed measurements by more, nearly always falling short, and sometimes had the wrong sign.", "Doping only moves the Fermi level in the static crystal's bands, which is crude at 10²¹ per cm³. Phonon drag and polarons are left out, and whether the crystal can be so doped or so heated isn't calculated.", "The remaining notes are on the crystal's structure and ground state.", "The gap in r²SCAN+rVV10 is typically 20 to 30% too narrow, by our tests."], "caution": "Some of these results are doubtful; see the notes after them.", "structure": {"origin_choice": 2, "cell": {"a": 3.928, "b": 5.26, "c": 7.991}, "sites": [["Lu", "2a", 0.25, 0.25, 0.1355], ["S", "2b", 0.25, 0.75, 0.0922], ["Br", "2b", 0.25, 0.75, 0.6246]], "relaxed_in": "r²SCAN+rVV10", "starting_structure": "a calculated one from the Materials Project"}, "values": {"net_doping_per_cm3": [1e+18, 1e+19, 1e+20, 1e+21], "seebeck_coefficient_microvolt_per_K": {"300 K": [-502, -313, -174, -80], "600 K": [-672, -476, -290, -138], "900 K": [-746, -548, -353, -175]}, "seebeck_coefficient_with_scattering_by_density_of_states_microvolt_per_K": {"300 K": [-391, -199, -41, -42], "600 K": [-528, -332, -154, -87], "900 K": [-625, -428, -242, -125]}, "seebeck_coefficient_by_axis_microvolt_per_K": {"a": {"300 K": [-492, -302, -159, -75], "600 K": [-656, -459, -275, -130], "900 K": [-731, -533, -340, -165]}, "b": {"300 K": [-544, -358, -224, -103], "600 K": [-730, -533, -342, -166], "900 K": [-789, -591, -394, -202]}, "c": {"300 K": [-496, -306, -162, -46], "600 K": [-635, -438, -250, -86], "900 K": [-691, -493, -298, -114]}}, "conductivity_over_relaxation_time_1e18_per_ohm_m_s": {"300 K": [0.041, 0.4, 3.4, 25], "600 K": [0.03, 0.3, 2.9, 25], "900 K": [0.027, 0.27, 2.6, 25]}, "conductivity_over_relaxation_time_by_axis_1e18_per_ohm_m_s": {"a": {"300 K": [0.072, 0.7, 5.7, 36], "600 K": [0.047, 0.47, 4.4, 35], "900 K": [0.039, 0.39, 3.8, 34]}, "b": {"300 K": [0.022, 0.22, 2.2, 27], "600 K": [0.025, 0.25, 2.6, 30], "900 K": [0.029, 0.29, 2.9, 32]}, "c": {"300 K": [0.028, 0.27, 2.3, 13], "600 K": [0.018, 0.17, 1.6, 11], "900 K": [0.013, 0.13, 1.2, 9.0]}}, "fermi_level_above_the_conduction_band_bottom_eV": {"300 K": [-0.08, -0.01, 0.06, 0.19], "600 K": [-0.24, -0.12, 0.0, 0.17], "900 K": [-0.44, -0.26, -0.07, 0.15]}, "conductivity_mass_in_electron_masses": {"300 K": [0.69, 0.71, 0.84, 1.1], "600 K": [0.94, 0.94, 0.99, 1.1], "900 K": [1.0, 1.0, 1.1, 1.1]}, "seebeck_mass_in_electron_masses": {"300 K": [1.1, 1.1, 1.6, 2.8], "600 K": [2.0, 2.0, 2.2, 2.7], "900 K": [2.4, 2.4, 2.4, 2.6]}, "highest_power_factor_over_relaxation_time_1e10_W_per_m_K2_s": {"300 K": 16, "600 K": 48, "900 K": 76}, "doping_at_that_power_factor_per_cm3": {"300 K": 1e+21, "600 K": 1e+21, "900 K": 1e+21}, "seebeck_coefficient_at_that_power_factor_microvolt_per_K": {"300 K": -81, "600 K": -138, "900 K": -175}, "with_a_coefficient_of_at_least_100_microvolt_per_K": {"highest_power_factor_over_relaxation_time_1e10_W_per_m_K2_s": {"300 K": 16}, "doping_at_that_power_factor_per_cm3": {"300 K": 6e+20}, "seebeck_coefficient_at_that_power_factor_microvolt_per_K": {"300 K": -100}}, "gap_of_these_bands_eV": 3.7}, "ground_state": {"method": "r²SCAN+rVV10", "program": "dft", "energy_above_hull_meV_per_atom": 0, "magnetic_order": "none"}, "notes_on_the_results": {"notes": ["The bands are r²SCAN's, corrected by a fit to HSE06's own levels at 55 k-points. Near the edges the fit misses a point that is left out of it by about 2 meV, on average.", "The bands have a gap of 3.70 eV, against a gap of 3.07 eV in r²SCAN with spin–orbit coupling.", "Within 0.3 eV of their bottom, the conduction bands have minima at Γ (one valley) and at a point near k = (0.44, 0, 0) (2 valleys, 0.08 eV higher). Here k is in the reciprocal axes of the conventional cell. Valleys with a barrier of under 15 meV between them count as one.", "The highest power factor is sought among the dopings of 10¹⁷ to 10²¹ per cm³ that give the coefficient the carriers' own sign, and leave the Fermi level within 0.5 eV of the gap. At 600 and 900 K it is still rising at one of those limits. At 300 K its coefficient is under 100 μV/K in size, so the carriers' own conduction of heat would leave a poor thermoelectric.", "The remaining notes are on the crystal's structure and ground state.", "Learned potentials relaxed some other structures of this formula and put them higher, and DFT didn't calculate them, so one may still be lower."]}, "run_times": {"this_property": ["r²SCAN single point, 2 runs (6 atoms): 5 s (48 k-points) and 9 s (240 k-points) on 4 vCPUs (AMD EPYC).", "r²SCAN single point with band energies, 2 runs (6 atoms, 48 k-points): 5 s (bands at 19 k-points) and 10 s (bands at 87 k-points) on 4 vCPUs (AMD EPYC).", "r²SCAN+SOC single point with band energies, 3 runs (6 atoms, 48 k-points): from 13 s (bands at 72 k-points) to 22 s (bands at 157 k-points) on 16 vCPUs (AMD EPYC), summing to 49 s.", "r²SCAN+SOC single point with band energies, 3 runs (6 atoms, 48 k-points): from 9 s (bands at 4 k-points) to 16 s (bands at 14 k-points) on 4 vCPUs (AMD EPYC), summing to 37 s.", "Gaussian-process model of a hybrid's correction to the bands, 3 runs: 1 s each on 4 vCPUs (Intel Xeon), summing to 3 s.", "HSE06+SOC single point with band energies, 2 runs (6 atoms, 32 k-points, light settings): 68 s (bands at 18 k-points) and 69 s (bands at 23 k-points) on 16 vCPUs (AMD EPYC).", "BoltzTraP2, band interpolation and Boltzmann transport (6 atoms, 7 bands, 259 irreducible k-points): 5 s on 4 vCPUs (Intel Xeon).", "BoltzTraP2, band interpolation and search for valleys (6 atoms, 7 bands, 259 irreducible k-points): 3 s on 4 vCPUs (Intel Xeon).", "Together these used 55 vCPU-minutes."]}}